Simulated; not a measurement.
{"formula": "ZrTeO5", "space_group": "C2/c", "property": "electronic permittivity and Born charges", "method": {"name": "HSE06 perturbation theory, with the ions held, on the structure from r²SCAN", "program": "dft", "known_error": "In our tests of HSE06 on 19 crystals without moments, the electronic permittivity was typically 2% from the measured one, and at worst 35% too low."}, "notes": ["The indices and the reflectance, at normal incidence, hold well below the gap and above the vibrations, and the polarisability is by Clausius and Mossotti's relation. A single permittivity is a mean over directions, and the single index and the reflectance follow from the mean electronic permittivity. The principal indices are listed lowest first, and the birefringence is their spread.", "Tensors have x along a and y in the plane of a and b, and a Born tensor is that of the atom at its site's listed position, with a row for each direction of the field. An element's sites are numbered in the structure's order.", "The structure's stability wasn't tested in HSE06.", "The values leave out spin–orbit coupling.", "The remaining notes are on the crystal's structure and ground state.", "The gap in r²SCAN is typically 20 to 30% too narrow, by our tests."], "structure": {"cell": {"a": 8.547, "b": 6.223, "c": 7.372, "beta": 115.44}, "sites": [["Zr", "4e", 0, 0.4632, 0.25], ["Te", "4a", 0, 0, 0], ["O", "4e", 0, 0.1014, 0.25], ["O", "8f", 0.012, 0.3028, 0.9667], ["O", "8f", 0.2407, 0.0226, 0.6251]], "relaxed_in": "r²SCAN", "starting_structure": "a guess, made by putting other elements into another crystal's structure, and relaxing or resizing it with learned potentials"}, "values": {"electronic_permittivity": 4.02, "refractive_index": 2.01, "principal_refractive_indices": [1.939, 1.986, 2.09], "birefringence": 0.151, "reflectance_below_the_gap": 0.112, "electronic_polarisability_Å3_per_formula_unit": 10.6, "electronic_permittivity_tensor": [[4.25, 0, 0.24], [0, 3.94, 0], [0.24, 0, 3.88]], "born_charges_e": [{"site": "Zr", "mean": 5.65, "tensor": [[6.43, 0, 0.57], [0, 5.13, 0], [0.69, 0, 5.39]]}, {"site": "Te", "mean": 6.18, "tensor": [[6.46, -0.5, 0.35], [-0.12, 6.05, 0.37], [0.25, 0.5, 6.04]]}, {"site": "O1", "mean": -2.37, "tensor": [[-1.74, 0, 0.74], [0, -2.37, 0], [0.76, 0, -3.0]]}, {"site": "O2", "mean": -2.32, "tensor": [[-1.56, -0.29, 0.47], [-0.16, -3.06, 0.41], [0.46, 0.54, -2.34]]}, {"site": "O3", "mean": -2.41, "tensor": [[-4.02, -0.23, -1.3], [-0.02, -1.34, -0.01], [-1.31, -0.09, -1.87]]}]}, "ground_state": {"method": "r²SCAN", "program": "dft", "energy_above_hull_meV_per_atom": 0, "magnetic_order": "none"}, "run_times": {"this_property": ["HSE06 single point (14 atoms, 30 k-points): 11 s on 16 vCPUs (AMD EPYC).", "HSE06 DFPT permittivity and Born charges with their ground state (14 atoms, 30 k-points, further k-points of its own for the field's response): 55 s on 16 vCPUs (AMD EPYC).", "Together these used 18 vCPU-minutes."]}}